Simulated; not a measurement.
{"material": "bilayer MnPS₄", "family": "van der Waals bilayers", "design": {"layer": "MnPS4"}, "joint": "bilayer MnPS₄", "method": "Two layers in vacuum, at 0 K, with their atoms and lattice relaxed in r²SCAN+rVV10 (PAW, 500 eV, and 700 eV for the lattice). They are also pressed up to 1.2 Å closer and relaxed again, and the lower minimum is kept. Stiffnesses are those between the layers' centres of mass, with each plane of atoms free to move as a whole, and that for shear is the mean of two directions. The parted layers keep the joint's lattice. Where a crystal has two unlike gaps that alternate, only one is calculated. Band gaps are found on a k-mesh, where any spin–orbit shift is r²SCAN's, and any shift to HSE06 is interpolated from a mesh that may be coarser. Energies and forces have no spin–orbit coupling or dipole correction. No other stacking, magnetic order or charge-density wave is sought.", "check_against_measurements": {"summary": "Against the shear modes of few-layer graphene, hBN and 18 stacks of chalcogenides, measured by Raman scattering or pump and probe, the mean shear stiffness was 38% off in a change between two of them, and it met the check's bar only without Bi₂Te₃ (Zhao et al., 2014), which had been set aside beforehand. It was too low in every case, and by 26 to 62% in the tellurides, among them MnBi₂Te₄ (Bartram et al., 2022), the only magnet or ternary, and one crystal's softer direction was threefold off (Froehlicher et al., 2017). Against breathing modes the normal stiffness was too low in 17 of 20 crystals, and most of its error is from Bi₂Te₃ and MnBi₂Te₄, whose measurements others contradict. The gap was 0.15 Å wider on average than 26 bulk crystals' (Crystallography Open Database), or 0.08 Å without the four whose outermost atoms are pnictogens. The work of separation missed its bar, and at 0.19 J/m² off in a change did no better than predicting none.", "properties": {"shear stiffness": {"bar": "met", "least_change_taken_as_resolved": "40%"}, "normal stiffness": {"bar": "missed, with an error in a change of 76% on all 20 crystals, against a bar of 28%, and 104% for predicting no change", "least_change_taken_as_resolved": "80%"}, "gap between the layers": {"bar": "missed, with an error in a change of 0.33 Å, against a bar of 0.15, and 0.64 for predicting no change", "least_change_taken_as_resolved": "0.35 Å"}}, "failed": {"work of separation": "an error in a change of 0.19 J/m², against a bar of 0.10 and 0.19 for predicting no change"}}, "start": "The layers began as they lie in a library's structure of the crystal, which a learned potential had relaxed. The library doesn't list that structure as measured. Their gap began at 3.16 Å. Once relaxed, they were pressed 1.2 Å closer and relaxed again, which led to a minimum 0.057 J/m² lower than the first, whose gap was 2.43 Å. The results are the lower one's.", "spins": "The spins began parallel. The cell's moment is 16.00 μB.", "k_mesh": [10, 9], "values": {"normal_stiffness_GPa_per_nm": 47.1, "breathing_mode_per_cm": 39.3, "breathing_mode_share_of_rigid_motion": 0.98, "shear_stiffness_GPa_per_nm": 16.9, "shear_modes_per_cm": [21.5, 25.1], "gap_between_outermost_nuclei_angstrom": 2.222, "nearest_atoms": "S–S", "nearest_distance_angstrom": 3.58, "work_of_separation_J_per_m2": 0.251, "rigid_pull_angstrom_and_J_per_m2": [[-0.3605, 0.0467], [-0.1805, 0.0097], [-0.0005, 0.0], [0.1795, 0.0067], [0.3595, 0.0226], [0.5395, 0.0429], [0.7195, 0.0646], [0.8995, 0.0858], [1.0795, 0.1056]], "one_layer_as_it_lies_in_the_joint": {"method": "HSE06 without spin–orbit coupling", "band_gap_eV": 1.15}, "bilayer": {"method": "HSE06 without spin–orbit coupling", "band_gap_eV": 0.97}}, "structure_before_relaxing": {"lattice_angstrom": [[6.7043, 0.0, 0.0], [-4.5387, 6.3449, 0.0], [0.0, 0.0, 25.92]], "symbols": ["Mn", "S", "S", "Mn", "P", "S", "P", "S", "S", "S", "S", "S", "Mn", "S", "S", "Mn", "P", "S", "P", "S", "S", "S", "S", "S"], "positions_angstrom": [[-3.347, 4.68, 9.568], [-2.077, 5.418, 11.382], [3.263, 2.334, 10.475], [-1.191, 1.665, 9.568], [-0.453, 4.471, 10.567], [0.943, 0.675, 8.345], [2.619, 1.874, 8.57], [1.222, 5.67, 10.792], [-1.097, 4.011, 8.662], [2.247, 3.716, 7.754], [4.242, 0.927, 7.754], [-0.082, 2.629, 11.382], [-3.227, 4.766, 16.352], [-1.956, 5.504, 18.166], [3.383, 2.42, 17.258], [-1.071, 1.751, 16.352], [-0.333, 4.557, 17.35], [1.064, 0.761, 15.128], [2.739, 1.96, 15.353], [1.342, 5.756, 17.575], [-0.977, 4.097, 15.445], [2.368, 3.802, 14.538], [4.363, 1.013, 14.538], [0.039, 2.715, 18.166]], "layer": [0, 0, 0, 0, 0, 0, 0, 0, 0, 0, 0, 0, 1, 1, 1, 1, 1, 1, 1, 1, 1, 1, 1, 1]}, "structure": {"lattice_angstrom": [[6.8321, -0.0109, 0.0], [-4.6274, 6.0504, 0.0], [0.0, 0.0, 25.92]], "symbols": ["Mn", "S", "S", "Mn", "P", "S", "P", "S", "S", "S", "S", "S", "Mn", "S", "S", "Mn", "P", "S", "P", "S", "S", "S", "S", "S"], "positions_angstrom": [[-3.327, 4.536, 9.805], [-2.035, 5.311, 11.609], [3.24, 2.371, 10.809], [-1.164, 1.525, 10.004], [-0.414, 4.295, 10.903], [1.069, 0.606, 8.666], [2.759, 1.759, 8.905], [1.277, 5.447, 11.147], [-0.899, 3.679, 9.004], [2.479, 3.538, 7.956], [4.378, 0.738, 8.2], [-0.135, 2.512, 11.849], [-3.341, 4.607, 15.916], [-2.051, 5.384, 17.721], [3.226, 2.442, 16.916], [-1.178, 1.596, 16.115], [-0.432, 4.362, 17.015], [1.05, 0.674, 14.773], [2.741, 1.826, 15.017], [1.258, 5.515, 17.255], [-0.913, 3.75, 15.111], [2.462, 3.609, 14.071], [4.363, 0.81, 14.311], [-0.151, 2.583, 17.965]], "layer": [0, 0, 0, 0, 0, 0, 0, 0, 0, 0, 0, 0, 1, 1, 1, 1, 1, 1, 1, 1, 1, 1, 1, 1]}, "run_times": ["r²SCAN+rVV10 relaxation of the lattice in the DFT code, 2 runs (24 atoms): 694 to 2,320 s each on 16 vCPUs (AMD EPYC).", "r²SCAN+rVV10 relaxation, 3 runs (12 to 24 atoms): 69 to 547 s each on 16 vCPUs (AMD EPYC, Intel Xeon).", "r²SCAN+rVV10 single points, 114 runs (24 atoms): 56 to 494 s each on 16 vCPUs (AMD EPYC, Intel Xeon).", "r²SCAN+rVV10 band edges, 4 runs (12 to 24 atoms): 20 to 70 s each on 16 vCPUs (AMD EPYC, Intel Xeon).", "HSE06 band edges, 2 runs (12 to 24 atoms): 92 to 450 s each on 16 vCPUs (AMD EPYC)."]}